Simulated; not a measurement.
{"formula": "Mg30NiMnO32", "space_group": "P4/mmm", "property": "magnetic ordering temperature, exchange couplings and magnons", "method": {"name": "r²SCAN linear response, with a classical Monte Carlo", "program": "The DFT code and UppASD 6.0.2", "known_error": "On insulators it came within a fifth of the measured ordering temperature for 10 of 16 in our first test, but within a quarter for only 3 of 11 in a second, where it gave 0.5 to 5 times the measured one."}, "notes": ["These values belong to the calculated collinear order, which may well not be the real one, and another order would have others.", "The spins are turned slightly, with all the electrons free to relax, and the energy is mapped on E = −Σ J e·e over pairs of unit vectors, so a positive J favours parallel spins.", "The response is on a k-mesh of 32 points, with 652 empty bands and a smearing of 0.05 eV.", "The response leaves out the U with which the crystal was relaxed.", "The Curie–Weiss temperature is much rougher than an ordering temperature, and can have the wrong sign where couplings compete.", "A coupling's neighbours are the number of such pairs that an atom of its first site has, on average.", "For Cr, Mn, Fe and Ni, r²SCAN's couplings are about 1.1 to 1.7 times too strong (judging by Alaei et al., arXiv:2504.15764). Classical spins order too low, which partly hides that in the temperature.", "The remaining notes are on the crystal's structure and ground state.", "In our tests on oxides, the gap in r²SCAN with a U missed measured ones by 0.5 eV on average, and was about as often too wide as too narrow.", "r²SCAN+U can choose the wrong magnetic order, or give one to a crystal that really has none."], "caution": "The crystal's structure or ground state is in some doubt; see the notes after the results.", "values": {"mean_field_temperature_K": 216, "curie_weiss_temperature_K": -137, "model_keeps_the_order": true, "magnon_bandwidth_meV": 61, "mean_spins_with_what_they_induce_μB": {"Ni": 1.92, "Mn": 4.91}, "chief_couplings": [{"pair": "Ni–Mn", "distance_Å": 4.21, "neighbours": 2, "spins": "opposed", "J_meV": -27.1}, {"pair": "Ni–Ni", "distance_Å": 8.42, "neighbours": 2, "spins": "parallel", "J_meV": 1.2}, {"pair": "Ni–Ni", "distance_Å": 8.42, "neighbours": 4, "spins": "parallel", "J_meV": 0.0}, {"pair": "Mn–Mn", "distance_Å": 8.42, "neighbours": 2, "spins": "parallel", "J_meV": 0.6}, {"pair": "Mn–Mn", "distance_Å": 8.42, "neighbours": 4, "spins": "parallel", "J_meV": 0.0}]}, "structure": {"cell": {"a": 8.424, "c": 8.425}, "sites": [["Mg", "1a", 0, 0, 0], ["Mg", "1b", 0, 0, 0.5], ["Mg", "2e", 0, 0.5, 0.5], ["Mg", "2f", 0, 0.5, 0], ["Mg", "4j", 0.2506, 0.2506, 0], ["Mg", "4k", 0.2491, 0.2491, 0.5], ["Mg", "8s", 0.25, 0, 0.2498], ["Mg", "8t", 0.2496, 0.5, 0.2485], ["Ni", "1c", 0.5, 0.5, 0], ["Mn", "1d", 0.5, 0.5, 0.5], ["O", "2g", 0, 0, 0.2498], ["O", "2h", 0.5, 0.5, 0.2454], ["O", "4i", 0, 0.5, 0.2491], ["O", "4l", 0.2499, 0, 0], ["O", "4m", 0.2492, 0, 0.5], ["O", "4n", 0.2479, 0.5, 0], ["O", "4o", 0.2438, 0.5, 0.5], ["O", "8r", 0.2504, 0.2504, 0.25]], "relaxed_in": "r²SCAN+U (U = 2.4 eV on Ni and 1.7 eV on Mn)", "starting_structure": "a calculated one from the Materials Project"}, "ground_state": {"method": "r²SCAN+U", "program": "dft", "energy_above_hull_meV_per_atom": 4, "magnetic_order": "ferrimagnetic", "kind_of_order_is_decided_in_this_method": false}, "notes_on_the_results": {"notes": ["In this calculation it is an insulator.", "All of one atom's couplings add up to: Ni +56.5, Mn +55.3 meV. In such a sum each counts as positive where it favours this order. The model fades them out between 7 and 14 Å, and each sum is of the faded ones, though the chief couplings are given whole. In the model, parallel spins lie 54 meV per spin above this order, with the structure held.", "In the model this order is stable against every small turn, so no spiral, canting or other order lies lower.", "In a classical Monte Carlo (UppASD) it orders at 15 K, against 216 K in mean field. Its couplings of over a twentieth of the strongest join the spins only into chains. The Monte Carlo's figure then rests on what little holds the order together, and on the shape of the sample that was simulated, so it isn't given as a value. Whether and where the real crystal orders would also depend on quantum fluctuations and on the anisotropy, which is left out. In a ferrimagnet the Curie–Weiss temperature describes only the susceptibility far above the transition, and says little about the transition itself.", "The magnons are from linear spin-wave theory without anisotropy. Their stiffness is the geometric mean of three principal values that run from 2.5 to 710 meV Å².", "With the same couplings, quantum spins that all had one S would have mean-field and Curie–Weiss temperatures (S + 1)/S times as large as these classical ones. But the model's moments differ in size, and if the real spins do too, no such factor holds.", "The remaining notes are on the crystal's structure and ground state.", "The lowest calculated mixture of competing phases rests on the fitted energy of Ni, with which that metal's compounds are usually off by 0.1 eV for each of its atoms, and seldom by over 0.3. Alloys and other metal-rich compounds of Ni are left out in r²SCAN+U, and one of them might lower the mixture.", "The magnetic order is undecided, since the lowest states are too close to rank with confidence."]}, "run_times": {"this_property": ["r²SCAN single point (64 atoms, 36 k-points, spin-polarised, light settings): 21 s on 16 vCPUs (Intel Xeon).", "r²SCAN single point with exchange couplings (64 atoms, 32 k-points, spin-polarised): 6.4 min on 16 vCPUs (AMD EPYC).", "UppASD, classical Heisenberg Monte Carlo temperature scan with the model's ground state and spin waves (2 spins and 38 couplings per cell, supercells of some thousands of spins): 20 s on 16 vCPUs (Intel Xeon).", "Together these used 1.9 vCPU-hours."]}}